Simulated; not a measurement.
{"formula": "Cs2SeI4", "space_group": "I4/mmm", "property": "refractive index and optical absorption", "method": {"name": "r²SCAN+rVV10 by independent particles, moved to HSE06's gap, without excitons, local fields, phonons or spin–orbit coupling", "program": "dft", "known_error": "In our tests on 54 crystals with direct gaps over 1.2 eV, it missed the refractive index measured below the gap by 3% on average, while Abbe numbers were about a quarter too high, and absorption near the edge was often only half the measured."}, "notes": ["Local fields, which are strong in a molecule or a molecular ion, would lower the index most along its bonds, and can halve the birefringence. If p, d or f levels of I form a band edge, spin–orbit coupling mixes them, which can brighten a weak or forbidden transition, though not one that parity forbids, and can shrink the spread between polarisations.", "The onsets share the error of HSE06's gap. In our tests on 150 semiconductors to which it gave 1 to 4 eV, HSE06 missed the measured gap by 0.3 eV on average, and was up to about 1 eV too narrow in ionic ones.", "Coordinates of k are in the reciprocal axes of the conventional cell.", "The remaining notes are on the crystal's structure and ground state.", "The gap of a halide in r²SCAN+rVV10 is typically 25 to 35% too narrow, by our tests."], "caution": "Some of these results are doubtful; see the notes after them.", "structure": {"cell": {"a": 8.284, "c": 10.143}, "sites": [["Cs", "4d", 0, 0.5, 0.25], ["Se", "2a", 0, 0, 0], ["I", "8h", 0.2417, 0.2417, 0]], "relaxed_in": "r²SCAN+rVV10", "starting_structure": "a calculated one from the Alexandria database"}, "values": {"refractive_index_at_long_wavelengths": 2.13, "electronic_permittivity": 4.53, "refractive_index_at_589_nm": 2.35, "refractive_index_at_589_nm_by_polarisation": {"across c": 2.6, "along c": 1.74}, "birefringence_at_long_wavelengths": 0.598, "birefringence_at_589_nm": 0.853, "abbe_number": null, "onset_of_direct_absorption_at_1_per_μm_eV": 2.94, "onset_above_band_gap_eV": 0.54, "onset_of_direct_absorption_at_10_per_μm_eV": 2.99, "direct_absorption_at_589_nm_per_μm": 0, "efficiency_of_an_ideal_solar_cell_0.5_μm_thick_by_direct_absorption_percent": 5.9}, "ground_state": {"method": "r²SCAN+rVV10", "program": "dft", "energy_above_hull_meV_per_atom": 54, "magnetic_order": "none"}, "notes_on_the_results": {"notes": ["Every transition is moved up by 0.71 eV, which makes the least direct gap 2.47 eV, as in HSE06. The band gap in HSE06 is 2.39 eV, and without phonons nothing is absorbed between the two.", "The transition across r²SCAN+rVV10's least direct gap, at a point near k = (0.48, 0, 0.07), is weak: its Kane energy 2|p|²/m is 0.01 eV, as a mean over polarisations (0.00 across c and 0.03 along c). The first transition at that point whose mean Kane energy is 1 eV or more lies 0.51 eV higher.", "Direct absorption that is under 1 per μm, but can still matter in a thick piece, begins at the least direct gap of 2.47 eV.", "Some polarisation reaches 1 per μm at 2.93 eV, and at 4.72 eV all of them do, a spread of 1.78 eV. By axis, it is first reached at 2.93 eV across c and 4.72 eV along c.", "Up to 9 eV, the mean ε₂, smoothed by 0.1 eV, has peaks of 11 at 3.7 eV and 4.8 at 8.4 eV.", "The mean index rises by 0.2487 from 656 to 486 nm, for an Abbe number of 5.4, which doesn't count, since the crystal absorbs at or near those wavelengths.", "Sunlight (AM1.5G) offers 7.6 mA/cm² above the band gap of 2.39 eV, of which a film 500 nm thick on a mirror, with no reflection at its front, absorbs 3.1 by direct transitions. With only the radiative loss of a perfect absorber with that gap, a film's efficiency would be 5.9%.", "Spin–orbit coupling, which is left out, narrows the least direct gap by 0.08 eV, and may move the onsets by as much."]}, "run_times": {"this_property": ["HSE06 single point with band energies (7 atoms, 3×3×3 k-mesh, bands at 5 k-points): 18 s on 16 vCPUs (Intel Xeon).", "r²SCAN+rVV10 single point with independent-particle optics (7 atoms, 75 k-points, 108 bands, k·p interpolation between the k-points): 31 s on 4 vCPUs (AMD EPYC).", "r²SCAN+rVV10 single point with independent-particle optics (7 atoms, 75 k-points, 1 k-point for the optics, 18 empty bands): 16 s on 4 vCPUs (AMD EPYC).", "Together these used 7.9 vCPU-minutes."]}}